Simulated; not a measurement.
{"step": "Si2H6* → 2 SiH3*", "covered_by": "O*, 12 in the cell, or 11.8 a nm²", "face": "Ru(0001)", "about": "Part of a network of reactions for the thermal atomic layer deposition of Ru on itself. The slab was cut from the crystal at rev-vdW-DF2's lattice (a = 2.711, c = 4.276 Å), and is 6.4 Å thick, with its lowest 50% of atoms held. In rev-vdW-DF2's tests of this slab with Cl, CO and an adatom, a finer k-mesh than the energies' moved an energy of adsorption by up to 0.01 eV (0.5%), a wider cell (where the site was the same) by 0.01 eV (0.6%), and more held layers by 0.07 eV (3.3%), where the percentages are of those energies' mean size.", "method": "Plane-wave PAW DFT in our DFT code. rev-vdW-DF2 made the structures and vibrations, from starts that learned potentials proposed, and r²SCAN+rVV10, optB88-vdW and RPBE are single points on those structures. optB88-vdW is close kin to rev-vdW-DF2, so their agreement shows little. RPBE has no dispersion, so it binds large fragments too weakly, to the slab and to each other. A star marks what is adsorbed. Energies are electronic, with no zero-point energy unless they say so. PET-MAD ran with D3 dispersion. The slab is Ru64, with its lowest 32 atoms held, in a cell of 1.02 nm² by 25 Å, with a dipole correction. Its k-mesh is 2×2 shifted for structures and 3×3 shifted for energies, which are extrapolated from a Gaussian smearing of 0.2 eV. Each energy had a search for lower electronic states. rev-vdW-DF2's also tested for a magnet, and the other methods have spin only where it found one. In a bond or a structure the slab's atoms are marked (s) and the layer's (l), and z is from the slab's highest atom under the layer alone. Atoms count as bonded within 1.22 times the sum of their covalent radii plus 0.1 Å, and hollows of different stacking aren't told apart. Wavenumbers are with the slab held still, so by the reduced mass the stretch of a bond to one of its atoms is too low, by up to about half where that atom is much the lighter. The layer is held still too, so the stretch of a heavy atom's bond to one of its light atoms can be several times too low. The layer's copies are spectators, and whatever the equation names is added to them. Every structure has that same count, which stay whole on the slab but are arranged anew, and its energy is taken against the layer alone, as its own search arranged it, which needn't be the lowest way. What is added can squeeze the spectators into the rest of a small cell, which can cost more than on a wide face at this coverage. Only a metal atom that is added, bare or in a complex, may bond to spectators, and not if one of its ligands is their like. Any other bond to one counts as another species, and so as another step. Whether such a layer would form, or last at a process's temperature, isn't tested here. Each reactant and product is at its lowest found, in a cell of its own with the whole layer. But Si2H6* was sought by landing the free molecule, so a lower form may lie behind a barrier. A path may pass through such a form, and the values still count from the given one.", "the_layer_alone_in_rev-vdW-DF2": {"copies_by_their_bonds": {"O to 3 Ru": 12}}, "search": "The learned potential PET-MAD began 36 scans and 80 guesses with the bonds half made, and refined the lowest.", "known_errors": ["Against 15 barriers of small molecules on Ru, Rh, Ir and NiAl, derived from measurements (three are those of functionals that match molecular beams, one of them RPBE), the mean absolute error was 0.41 eV (46% of the mean size) in rev-vdW-DF2, 0.50 (55%) in r²SCAN+rVV10, 0.35 (39%) in optB88-vdW and 0.16 (18%) in RPBE. On average rev-vdW-DF2 put the 7 from the gas 0.56 eV (77%) too low, the 5 splittings on the surface 0.29 eV (31%) too low and the 3 recombinations 0.28 eV (22%) too high. In rev-vdW-DF2, 29 differences between them of over 0.2 eV (0.87 on average) were 58% off, and 86% had the right sign. So rev-vdW-DF2 missed our pass mark (0.2 eV and 25%, with differences under 50% off and 85% right in sign). RPBE met it. Trends between faces are barely tested. No measured case had a halogen, a precursor or a large ligand, or was on Mo or a silicide.", "That check is of clean faces. Among spectators only two values were checked, water's binding among O on Ru and CO's barrier to burning among O on Rh (with 0.44 of a layer, against the measured 0.5), and the mean absolute error was 0.18 eV (20% of the mean size) in rev-vdW-DF2, 0.33 (37%) in r²SCAN+rVV10, 0.18 (21%) in optB88-vdW and 0.27 (30%) in RPBE. These are too few for a pass.", "A lower arrangement may exist. A fragment that is no step's reactant has seldom had such a start.", "Of 161 random states and tops on covered faces, a search twice as long from another seed found one lower by over 0.1 eV for 29 (18%), by 1.12 eV at most, and only a higher one for 25. It found one for 1 of the 2 that had none.", "In 14 random cases with no spin in the narrower cells, VASP's r²SCAN+rVV10 gave the saddles' heights over their two ends within 0.008 eV of this program's on average (1.0% of their mean size), and 0.04 eV at worst."], "outcome": "Its barrier is unknown, which doesn't show that the step is slow. The search with the potential found no path from these reactants to these products. That may mean that the layer leaves it no room or reacts with it, or only that the search failed.", "reaction_energy_eV": {"covered": {"rev-vdW-DF2": -1.23, "r²SCAN+rVV10": -1.57, "optB88-vdW": -0.94, "RPBE": -0.73, "range": "0.84 eV, 75% of their mean size (0.63 eV without RPBE)", "signs": "agree"}}, "doubts": ["Some of these results are doubtful; see the notes after them."], "notes_on_the_results": {"doubts": ["On PET-MAD 6 of 56 starts of Si2H6* broke up, so it may split where it reaches the slab, as most of those starts put it in a ready hole in the layer. Its state is only the lowest that stayed whole."]}, "run_times": ["a search for a fragment's layers with the learned potential PET-MAD (82 atoms): 707 s on 16 vCPUs (AMD EPYC).", "anneals by molecular dynamics, and relaxations with a learned potential, and not DFT (76 atoms): 113 s on one shared H100.", "relaxations with a learned potential, and not DFT (76 atoms): 1 s on one shared H100.", "rev-vdW-DF2 relaxation of a slab in our DFT code, 4 runs (76 atoms): 34 to 38 s each on 16 vCPUs (AMD EPYC).", "rev-vdW-DF2 single point on a slab in our DFT code, with a search for lower electronic states (76 atoms): 233 s on 16 vCPUs (AMD EPYC).", "a search for a fragment's poses with the learned potential PET-MAD (72 atoms): 152 s on 16 vCPUs (AMD EPYC).", "a search for a fragment's poses among spectators with the learned potential PET-MAD (84 atoms): 302 s on 16 vCPUs (AMD EPYC).", "a search for a step's saddles with the learned potential PET-MAD (84 atoms): 1,337 s on 16 vCPUs (AMD EPYC)."]}